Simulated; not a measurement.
{"formula": "InSbS4", "space_group": "Imma", "property": "electronic permittivity and Born charges", "method": {"name": "HSE06 perturbation theory, with the ions held, on the structure from r²SCAN", "program": "dft", "known_error": "In our tests of HSE06 on 19 crystals without moments, the electronic permittivity was typically 2% from the measured one, and at worst 35% too low."}, "notes": ["The indices and the reflectance, at normal incidence, hold well below the gap and above the vibrations, and the polarisability is by Clausius and Mossotti's relation. A single permittivity is a mean over directions, and the single index and the reflectance follow from the mean electronic permittivity. The principal indices are listed lowest first, and the birefringence is their spread.", "Tensors have x along a and y in the plane of a and b, and a Born tensor is that of the atom at its site's listed position, with a row for each direction of the field. An element's sites are numbered in the structure's order.", "The structure's stability wasn't tested in HSE06.", "The values leave out spin–orbit coupling."], "caution": "Some of these results are doubtful; see the notes after them.", "values": {"electronic_permittivity": 6.25, "refractive_index": 2.5, "principal_refractive_indices": [2.37, 2.488, 2.633], "birefringence": 0.263, "reflectance_below_the_gap": 0.184, "electronic_polarisability_Å3_per_formula_unit": 21.9, "electronic_permittivity_tensor": [[6.93, 0, 0], [0, 5.62, 0], [0, 0, 6.19]], "born_charges_e": [{"site": "In", "mean": 3.25, "tensor": [[2.61, 0, 0], [0, 3.86, 1.64], [0, 1.9, 3.28]]}, {"site": "Sb", "mean": 4.17, "tensor": [[6.3, 0, 1.28], [0, 2.56, 0], [1.22, 0, 3.67]]}, {"site": "S1", "mean": -1.97, "tensor": [[-2.78, 0, 0], [0, -1.46, -0.47], [0, -0.42, -1.66]]}, {"site": "S2", "mean": -1.74, "tensor": [[-1.67, 0, -0.43], [0, -1.75, 0], [-0.52, 0, -1.81]]}]}, "structure": {"cell": {"a": 7.284, "b": 7.559, "c": 10.475}, "sites": [["In", "4a", 0, 0, 0], ["Sb", "4c", 0.25, 0.25, 0.25], ["S", "8h", 0, 0.0116, 0.2543], ["S", "8i", 0.249, 0.25, 0.0126]], "relaxed_in": "r²SCAN", "starting_structure": "a calculated one from the Alexandria database"}, "ground_state": {"method": "r²SCAN", "program": "dft", "energy_above_hull_meV_per_atom": 73, "magnetic_order": "none"}, "notes_on_the_results": {"notes": ["Where the gap without exact exchange is narrow or closed, as it is here, HSE06's electronic permittivity can be far off.", "The remaining notes are on the crystal's structure and ground state.", "In r²SCAN, a gap as narrow as this crystal's is often half the real one, or less."]}, "run_times": {"this_property": ["HSE06 single point (12 atoms, 3×3×3 k-mesh): 21 s on 16 vCPUs (Intel Xeon).", "HSE06 DFPT permittivity and Born charges with their ground state (12 atoms, 3×3×3 k-mesh, 6×6×6 k-mesh for the field's response in a reduced basis, 288-point k-mesh for the sum of the electric susceptibility, 2×2×2 k-mesh for the exact exchange in that response): 24 min on 32 vCPUs (AMD EPYC).", "Together these used 13 vCPU-hours."]}}